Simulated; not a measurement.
{"formula": "ZnIn2S4", "space_group": "R3m", "property": "electronic permittivity and Born charges", "method": {"name": "HSE06 perturbation theory, with the ions held, on the structure from r²SCAN+rVV10", "program": "dft", "known_error": "In our tests of HSE06 on 19 crystals without moments, the electronic permittivity was typically 2% from the measured one, and at worst 35% too low."}, "notes": ["The indices and the reflectance, at normal incidence, hold well below the gap and above the vibrations, and the polarisability is by Clausius and Mossotti's relation. A single permittivity is a mean over directions, and the single index and the reflectance follow from the mean electronic permittivity. The principal indices are listed lowest first, and the birefringence is their spread.", "Tensors have x along a and y in the plane of a and b, and a Born tensor is that of the atom at its site's listed position, with a row for each direction of the field. An element's sites are numbered in the structure's order.", "The structure's stability wasn't tested in HSE06.", "The remaining notes are on the crystal's structure and ground state.", "A real form can lie above another if it is made at high pressure or temperature. DFT can also misrank two forms, as r²SCAN puts rutile above anatase, and hcp Co above bcc."], "caution": "Some of these results are doubtful; see the notes after them.", "structure": {"cell": {"a": 3.875, "c": 36.669}, "sites": [["Zn", "3a", 0, 0, 0], ["In", "3a", 0, 0, 0.2292], ["In", "3a", 0, 0, 0.4542], ["S", "3a", 0, 0, 0.092], ["S", "3a", 0, 0, 0.3473], ["S", "3a", 0, 0, 0.5207], ["S", "3a", 0, 0, 0.9299]], "relaxed_in": "r²SCAN+rVV10", "starting_structure": "a measured one from the Crystallography Open Database"}, "values": {"electronic_permittivity": 6.2, "refractive_index": 2.49, "principal_refractive_indices": [2.471, 2.471, 2.527], "birefringence": 0.056, "reflectance_below_the_gap": 0.182, "electronic_polarisability_Å3_per_formula_unit": 24.1, "electronic_permittivity_tensor": [[6.11, 0, 0], [0, 6.11, 0], [0, 0, 6.39]], "born_charges_e": [{"site": "Zn", "mean": 2.12, "tensor": [[2.09, 0, 0], [0, 2.09, 0], [0, 0, 2.18]]}, {"site": "In1", "mean": 3.36, "tensor": [[3.92, 0, 0], [0, 3.92, 0], [0, 0, 2.24]]}, {"site": "In2", "mean": 2.78, "tensor": [[2.79, 0, 0], [0, 2.79, 0], [0, 0, 2.76]]}, {"site": "S1", "mean": -1.69, "tensor": [[-2.22, 0, 0], [0, -2.22, 0], [0, 0, -0.61]]}, {"site": "S2", "mean": -2.23, "tensor": [[-2.3, 0, 0], [0, -2.3, 0], [0, 0, -2.09]]}, {"site": "S3", "mean": -2.2, "tensor": [[-1.97, 0, 0], [0, -1.97, 0], [0, 0, -2.65]]}, {"site": "S4", "mean": -2.14, "tensor": [[-2.3, 0, 0], [0, -2.3, 0], [0, 0, -1.83]]}]}, "measured": ["Measured on ZnIn2S4 (layered): electronic permittivity 6 (in the basal plane, 300 K, infrared).", "Measured on ZnIn2S4 (phase not stated): electronic permittivity 6 (in the basal plane, 300 K, uniaxial (non-spinel) modification, infrared).", "Measured: refractive index 2.5 (single crystal, at 480 nm, interference fringes at 10 micrometre wavelength)."], "ground_state": {"method": "r²SCAN+rVV10", "program": "dft", "energy_above_hull_meV_per_atom": 79, "magnetic_order": "none"}, "notes_on_the_results": {"notes": ["Those differ slightly, which adds to the error of any difference between the runs, and can by itself fail a check.", "The field's first k-mesh was too coarse, so HSE06's response is from a finer one.", "Where the gap without exact exchange is narrow or closed, as it is here, HSE06's electronic permittivity can be far off.", "The remaining notes are on the crystal's structure and ground state.", "The crystal lies 79 meV per atom above another structure of this formula, one from the Materials Project in space group Fd-3m.", "At its size, the gap in r²SCAN+rVV10 is typically 20 to 40% too narrow, by our tests, and can be under half the real one."]}, "run_times": {"this_property": ["HSE06 single point (7 atoms, 64 k-points): 26 s on 16 vCPUs (Intel Xeon).", "HSE06 DFPT permittivity and Born charges with their ground state (7 atoms, 64 k-points): 14 min on 16 vCPUs (Intel Xeon).", "HSE06 DFPT permittivity and Born charges with their ground state (7 atoms, 196 k-points, further k-points of its own for the field's response): 1.9 min on 32 vCPUs (Intel Xeon).", "Together these used 4.9 vCPU-hours."]}}